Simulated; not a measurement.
{"formula": "Sc5Mn2Al4", "space_group": "Pbam", "property": "relaxed structure and formation energy", "method": {"name": "r²SCAN", "program": "dft", "known_error": "On magnetic metals in our tests, it missed measured formation enthalpies by 0.08 eV per atom and volumes by 2% on average. Its competing phases and elements may have used any of our builds. Put on one zero, their energies agreed within 0.13 meV per atom in nine of ten, but about one magnetic run in fifty ended in another state."}, "notes": ["The hull is built from a list of measured and predicted phases of these elements, in the same method. Most of those were relaxed by a learned potential and then loosely by DFT, which in a few left the potential's cell as it was.", "In our tests the cohesive energies of 22 transition metals missed by 0.4 eV per atom on average, and a compound carries its elements' errors in proportion.", "The states at the Fermi level are averaged over about 0.1 eV.", "A label such as Sc1 counts that element's sites, in the structure's order.", "The formation energy is relative to hcp Sc (ferromagnetic in r²SCAN, unlike the real metal; the moments lower that metal by about 40 meV per Sc atom), antiferromagnetic δ-Mn (lower in r²SCAN than its usual form) and fcc Al.", "Our list of phases has no other structure of this formula, so none was compared.", "r²SCAN can give a metal moments that are too large, or that the real one lacks, and can choose the wrong order."], "values": {"formation_energy_eV_per_atom": -0.334, "energy_above_hull_meV_per_atom": 80, "cohesive_energy_eV_per_atom": 4.06, "band_gap_eV": 0.0, "states_at_fermi_level_per_eV_per_atom": 0.64, "unenhanced_sommerfeld_coefficient_mJ_per_K2_per_mol_of_atoms": 1.52, "density_g_per_cm3": 3.53, "volume_Å3_per_atom": 18.93, "magnetic_order": "ferromagnetic", "kind_of_order_is_decided_in_this_method": true, "net_moment_μB_per_formula_unit": 6.0, "dimensions_of_bonding": 3, "is_polar": false, "nearest_neighbours_Å": {"Sc–Mn": 2.72, "Mn–Al": 2.76, "Sc–Al": 2.95}, "neighbours": {"Sc1": "8 Al (4 at 2.99 and 4 at 3.19 Å) and 4 Sc (2 at 3.07 and 2 at 3.23 Å) [cuboctahedron]", "Sc2": "2 Mn at 2.72 Å, 6 Al (2 at 2.96, 2 at 3.01 and 2 at 3.06 Å) and 4 Sc (1 at 3.07, 1 at 3.17 and 2 at 3.23 Å) [anticuboctahedron]", "Sc3": "4 Mn (2 at 2.73 and 2 at 2.77 Å), 6 Al (2 at 2.95, 2 at 3.07 and 2 at 3.11 Å) and 2 Sc at 3.23 Å", "Mn": "6 Sc (2 at 2.72, 2 at 2.73 and 2 at 2.77 Å), 3 Al (1 at 2.76, 1 at 2.78 and 1 at 2.91 Å) and 2 Mn at 3.23 Å", "Al1": "2 Mn at 2.78 and 2.91 Å, 8 Sc at 3.01 to 3.19 Å and 3 Al (1 at 3.19 and 2 at 3.23 Å)", "Al2": "1 Mn at 2.76 Å, 8 Sc at 2.95 to 3.06 Å and 3 Al (1 at 3.19 and 2 at 3.23 Å) [anticuboctahedron]"}, "lowest_mixture_of_other_formulas": [{"formula": "Sc6Mn5Al7", "space_group": "P6_3/mcm", "share_of_atoms": 0.545, "formation_energy_eV_per_atom": -0.44, "structure_is_by_analogy": true}, {"formula": "Sc2Al", "space_group": "P6_3/mmc", "share_of_atoms": 0.364, "formation_energy_eV_per_atom": -0.376, "structure_is_from": "the Materials Project"}, {"formula": "ScMnAl", "space_group": "P4_122", "share_of_atoms": 0.091, "formation_energy_eV_per_atom": -0.409, "structure_is_from": "our own calculations"}], "energy_above_that_mixture_meV_per_atom": 80}, "structure": {"cell": {"a": 7.459, "b": 17.306, "c": 3.225}, "sites": [["Sc", "2a", 0, 0, 0], ["Sc", "4g", 0.1255, 0.426, 0], ["Sc", "4g", 0.2677, 0.7126, 0], ["Mn", "4h", 0.0315, 0.3058, 0.5], ["Al", "4h", 0.0898, 0.8458, 0.5], ["Al", "4h", 0.2071, 0.5719, 0.5]], "relaxed_in": "r²SCAN", "before_relaxation": {"source": "a guess, made by putting other elements into a known structure and scaling its cell", "space_group": "Pbam", "cell": {"a": 7.47, "b": 17.041, "c": 3.273}, "sites": [["Sc", "2a", 0, 0, 0], ["Sc", "4g", 0.1232, 0.411, 0], ["Sc", "4g", 0.2458, 0.7213, 0], ["Mn", "4h", 0.0371, 0.3061, 0.5], ["Al", "4h", 0.0696, 0.8478, 0.5], ["Al", "4h", 0.2006, 0.5679, 0.5]]}}, "notes_on_the_results": {"notes": ["DFT reaches this structure both by itself and after a learned potential has taken the relaxation's first steps. No distortion of lower symmetry was looked for, except any that an order of spins or orbitals brings, so the crystal may be unstable against one."]}, "run_times": {"relaxation_and_ground_state": ["The learned potential PET-OMat, first guess at the structure, which DFT may not use (22 atoms): 8 s on 4 vCPUs (Intel Xeon).", "r²SCAN single point, 2 runs (22 atoms, spin-polarised): 47 s (20 k-points) and 62 s (24 k-points) on 4 vCPUs (Intel Xeon).", "r²SCAN single point, 19 runs (spin-polarised): from 16 s (22 atoms, 120 k-points, light settings) to 2.9 min (44 atoms, 120 k-points) on 16 vCPUs, summing to 21 min.", "r²SCAN relaxation, 3 runs (spin-polarised): from 26 s (22 atoms, 36 k-points, 7 steps) to 2.0 min (22 atoms, 108 k-points, 9 steps) on 16 vCPUs, summing to 3.9 min.", "r²SCAN single point with band energies (22 atoms, 220 k-points, bands at 134 k-points, spin-polarised): 83 s on 16 vCPUs (Intel Xeon).", "Together these used 7.0 vCPU-hours."]}}